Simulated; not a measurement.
{"what": "Modifying a surface, as before an etch: added H, on bare ZrN(100)", "coverage": "24 H atoms in the cell, which is 28.6 per nm², or 3 for each (1×1) cell of the unreconstructed face", "series": "The coverage changes, through 1, 2, 4, 6, 8, 12, 16 and 24 in the cell.", "method": "Plane-wave PAW DFT in our DFT code, with a smooth cutoff centred on 570 eV, a shifted 4×4 mesh, a dipole correction, and Gaussian smearing of 0.2 eV, extrapolated to zero. Slabs and gases were relaxed in r²SCAN+rVV10. RPBE and rev-vdW-DF2 are single points on the r²SCAN+rVV10 structures and lattice, and of those only rev-vdW-DF2 has dispersion. The cell keeps the untreated lattice, so a modified layer can be strained. Energies have no zero-point, thermal or spin–orbit terms, and none is a barrier. Each slab's energy had a search for lower electronic states, spin-polarised ones included. Each gas is the lowest of a few shapes, in each functional's own lowest spin, which needn't be the measured ground state.", "starting_surface": "Zr₃₂N₃₂, over 83.8 Å². The slab was cut from the bulk crystal, with 4 atomic layers. The lowest 2 are held at the bulk's places.", "search": "Basin hopping with short anneals, on the learned potentials PET-MAD-XS and PET-MAD-S (1.6), which have no spin, tried 19,998 structures, with the added atoms on the surface, in its bonds and beneath it. From the lowest, 200 more were tried on another learned potential. In at least one round the lowest there didn't count, as part of its layer had come off or stood too high. The lowest structures on like materials and with other added elements were also tried here, first on a learned potential. The structure shown was missed by this coverage's own search, and made from the lowest on a material with other elements of the same groups. The surface's own atoms could move, but none was added or lost. A structure didn't count if a molecule had come off (but for a hydride that hydrogen bonds hold), if two like added atoms had bonded, if one lay among the held atoms, or if it stood over 6 Å above the starting top. DFT calculated 21 of them and relaxed 6, with PET-MAD-S choosing the optimiser's steps. DFT ranked them without spin, apart from the few that had a search for lower states. The lowest in this cell needn't be the real surface's form, nor one that it can reach.", "known_errors": "This surface's values haven't been checked against measurements. On elemental metals, r²SCAN+rVV10 overbound 14 measured adatoms by a mean 12% of their bonds (0.41 eV), and RPBE erred by 5%. Against nine measured enthalpies of reactions among main-group gases, the bare electronic energies were off by a mean 2% (0.16 eV) in r²SCAN+rVV10, 8% in RPBE, 5% in rev-vdW-DF2 and 2% in HSE06. Against four of tungsten's fluorides, which also lack spin–orbit coupling, r²SCAN+rVV10 overbound by a mean 7% (0.9 eV). Removal energies haven't been checked against measurements, and aren't etch rates. They can jump by several eV between coverages, with how well the hole heals. Of about 1,600 whose remaining atoms another calculation also reached, a fifth were over 10% lower with the rest in its lowest known form. RPBE's removal energies can be far below the others'. In one test each on Si, TiN and HfO₂, relaxing the slabs in RPBE at its own volume raised them by 1, 5 and 19% (up to 0.65 eV), which closed under a fifth of that difference. A second search, twice as hard and from another seed, ended over 0.05 eV a cell above or below the first in 3 of 78 plain overlayers, and in 33 of 76 rebuilt layers. Those 33 differed by a median 3% of the mean reaction energy (0.04 eV), and four by over 10%. On the same structures and one k-point, VASP differed from our DFT code by a mean 0.7% in both 173 reaction energies (0.01 eV) and 100 removal energies (0.03 eV). Lower structures can still have been missed. A rebuilt layer's shift of levels depends on the structure that its search ended in, which all the methods share. In 76 such layers a second search moved it by a mean 22% (0.24 eV) in r²SCAN+rVV10, and by up to 2 eV, with a change of sign. It moved 78 plain overlayers' shifts by a mean 4%, and seven of those by 0.05 to 0.5 eV.", "doubts": ["Some of these results are doubtful; see the notes after them."], "lowest_structure_in_r²SCAN+rVV10": "Back bonds broken in the cell: 10. Added atoms that lie beneath a neighbour, other than H on N, O or a halogen: 4. Formed, and still on the surface: 2 NH₃ (2 bonded to an atom of the surface).", "reaction_energies_eV (negative is downhill)": [{"reaction": "1/2 H₂(g) → H(surface)", "mean_from_the_starting_surface": {"r²SCAN+rVV10": -0.14, "RPBE": 0.07, "rev-vdW-DF2": -0.04}, "methods_on_its_sign": "they disagree, though the two with dispersion agree", "mean_from_16_to_24_in_the_cell": {"r²SCAN+rVV10": -0.13, "RPBE": 0.1, "rev-vdW-DF2": -0.03}}, {"reaction": "H(g) → H(surface)", "mean_from_the_starting_surface": {"r²SCAN+rVV10": -2.47, "RPBE": -2.22, "rev-vdW-DF2": -2.47}, "methods_on_its_sign": "they agree"}], "taking_off_an_atom": {"about": "The energy to take one atom of the surface into the gas, alone or with ligands from within 5 Å. PET-MAD-S ranked up to 12 unlike atoms that have enough within that reach, mostly with only their own and the nearest others, and DFT relaxed what the easiest of those left behind. That had no further search, so each value is an upper bound on its reaction's energy in this cell. A lone atom was taken from a modified site. Bonds and moves are net changes, since a like atom can drop into the hole. Only these products were tried.", "from_this_surface": [{"leaves_as": "Zr(g)", "its_unpaired_electrons_in_r²SCAN+rVV10": 4, "energy_eV": {"r²SCAN+rVV10": 10.17, "RPBE": 8.95, "rev-vdW-DF2": 10.58}, "methods_on_the_sign": "they agree", "bonds_cut": {"Zr–N": 4, "Zr–H": 4}, "net_bonds_gained_by_the_rest": {"Zr–N": 1, "H–H": 1}, "atoms_tried": 7, "largest_move_of_the_rest_Å": 1.84}, {"leaves_as": "NH₃(g)", "its_unpaired_electrons_in_r²SCAN+rVV10": 0, "energy_eV": {"r²SCAN+rVV10": 1.49, "RPBE": 0.76, "rev-vdW-DF2": 1.4}, "methods_on_the_sign": "they agree", "bonds_cut": {"Zr–N": 1}, "its_ligands": "It had 3 of its 3 ligands already.", "atoms_tried": 8, "largest_move_of_the_rest_Å": 0.16}], "from_the_starting_surface": [{"leaves_as": "Zr(g)", "its_unpaired_electrons_in_r²SCAN+rVV10": 4, "energy_eV": {"r²SCAN+rVV10": 8.88, "RPBE": 8.31, "rev-vdW-DF2": 9.48}, "methods_on_the_sign": "they agree", "bonds_cut": {"Zr–N": 5}, "atoms_tried": 1, "largest_move_of_the_rest_Å": 0.18}]}, "the_modified_layer": {"about": "All in r²SCAN+rVV10, as means over each group. For the surface's own atoms, two numbers are the values before and after the modification. Bonds are judged by distance. A back bond joins two of the starting surface's atoms, other than H and terminal groups, and counts as broken once it's 25% longer or another atom has gone into it. ICOHP (more negative for a stronger covalent bond, and not a bond energy) and the bond order ICOBI come from our DFT code's own, still provisional projection, and compare only between bonds of the same elements. Bader's charges are left out where their basins are in doubt. Löwdin's depend on the projection, and show only trends.", "added_atoms": [{"atoms": "14 H, bonded to 2 Zr", "height_over_those_Å": 1.18, "Bader_charge_e": -0.51, "Löwdin_charge_e": -0.21, "H–Zr": {"length_Å": 2.017, "range_Å": [1.95, 2.09], "ICOHP_eV": -2.24, "ICOBI": 0.4}}, {"atoms": "6 H, bonded to 1 N", "height_over_those_Å": 0.34, "Bader_charge_e": 0.42, "Löwdin_charge_e": 0.35, "H–N": {"length_Å": 1.018, "ICOHP_eV": -8.88, "ICOBI": 0.85}}, {"atoms": "4 H, bonded to 3 Zr, with at least one of those over 0.6 Å above it", "height_over_those_Å": 0.09, "Bader_charge_e": -0.57, "Löwdin_charge_e": -0.2, "H–Zr": {"length_Å": 2.018, "range_Å": [1.98, 2.05], "ICOHP_eV": -1.92, "ICOBI": 0.27}}], "lowest_and_highest_added_atom_over_the_starting_top_Å": [-0.47, 3.15], "mean_distance_to_the_nearest_like_added_atom_Å": {"H": 1.95}, "the_surface's_atoms": [{"atoms": "2 lifted N, bonded to 3 H of the added atoms", "rise_Å": 2.45, "Bader_charge_e": [-1.93, -1.18], "change_of_Löwdin_charge_e": 0.17, "back_bonds_an_atom": {"before": 5.0, "kept": 1.0, "broken": 4.0}, "kept_back_bonds": {"to": "Zr", "length_Å": [2.295, 2.385], "ICOHP_eV": [-3.57, -2.9], "ICOBI": [0.553, 0.419]}}, {"atoms": "2 Zr, bonded to 2 H of the added atoms", "rise_Å": 0.11, "Bader_charge_e": [1.91, 2.03], "change_of_Löwdin_charge_e": 0.05, "back_bonds_an_atom": {"before": 6.0, "kept": 5.0, "broken": 1.0}, "kept_back_bonds": {"to": "N", "length_Å": [2.288, 2.321], "ICOHP_eV": [-3.2, -3.23], "ICOBI": [0.429, 0.47]}}, {"atoms": "1 Zr, bonded to 3 H of the added atoms", "rise_Å": 0.46, "Bader_charge_e": [2.0, 2.22], "change_of_Löwdin_charge_e": 0.1, "back_bonds_an_atom": {"before": 5.0, "kept": 5.0}, "kept_back_bonds": {"to": "N", "length_Å": [2.267, 2.355], "ICOHP_eV": [-3.69, -3.05], "ICOBI": [0.582, 0.454]}}, {"atoms": "3 Zr, bonded to 4 H of the added atoms", "rise_Å": 0.52, "Bader_charge_e": [1.99, 2.19], "change_of_Löwdin_charge_e": 0.06, "back_bonds_an_atom": {"before": 5.0, "kept": 4.0, "broken": 1.0}, "kept_back_bonds": {"to": "N", "length_Å": [2.283, 2.35], "ICOHP_eV": [-3.62, -3.06], "ICOBI": [0.566, 0.46]}}, {"atoms": "3 Zr, bonded to 5 H of the added atoms", "rise_Å": 0.49, "Bader_charge_e": [1.99, 2.18], "change_of_Löwdin_charge_e": 0.02, "back_bonds_an_atom": {"before": 5.0, "kept": 4.0, "broken": 1.0, "new": {"Zr": 0.3}}, "kept_back_bonds": {"to": "N", "length_Å": [2.261, 2.411], "ICOHP_eV": [-3.71, -2.79], "ICOBI": [0.587, 0.426]}}, {"atoms": "1 Zr, bonded to 6 H of the added atoms", "rise_Å": 0.41, "Bader_charge_e": [1.99, 2.15], "change_of_Löwdin_charge_e": -0.03, "back_bonds_an_atom": {"before": 5.0, "kept": 3.0, "broken": 2.0, "new": {"Zr": 1.0}}, "kept_back_bonds": {"to": "N", "length_Å": [2.251, 2.351], "ICOHP_eV": [-3.76, -3.1], "ICOBI": [0.598, 0.463]}}], "broken_back_bonds_in_the_cell": 10}, "levels_eV": {"work_function_before_and_after": {"r²SCAN+rVV10": [2.29, 3.74], "RPBE": [2.13, 3.63], "rev-vdW-DF2": [2.72, 3.95]}, "its_change": {"r²SCAN+rVV10": 1.46, "RPBE": 1.51, "rev-vdW-DF2": 1.23}}, "other_structures": {"others_that_r²SCAN+rVV10_relaxed_to_within_0.01_to_0.2_eV_a_cell": 0, "some_with_other_sites_or_bonds (which needn't be the next lowest)": [{"r²SCAN+rVV10_energy_above_this_one_eV_a_cell": 0.91, "added_atoms": "12 H bonded to 2 Zr; 8 H bonded to 1 N; 4 H bonded to 3 Zr. Broken bonds of the surface's own: 12."}, {"r²SCAN+rVV10_energy_above_this_one_eV_a_cell": 4.55, "added_atoms": "16 H bonded to 2 Zr; 8 H bonded to 1 N. Broken bonds of the surface's own: 0."}]}, "structure": {"about": "Relaxed in r²SCAN+rVV10, in Cartesian Å, and without its 32 deepest atoms.", "cell": [[9.154, 0.0, 0.0], [0.0, 9.154, 0.0], [0.0, 0.0, 26.0]], "added": ["H 2.45 7.18 12.07", "H 8.80 4.45 11.94", "H 3.97 7.64 11.67", "H 8.41 2.89 11.61", "H 2.71 8.72 11.55", "H 7.29 4.10 11.38", "H 1.17 1.06 10.66", "H 3.54 1.14 10.62", "H 3.52 3.38 10.58", "H 1.33 3.41 10.57", "H 5.66 8.13 10.55", "H 7.93 1.14 10.52", "H 3.43 5.59 10.52", "H 1.14 5.72 10.51", "H 5.71 1.20 10.50", "H 5.79 5.68 10.43", "H 8.00 8.00 10.40", "H 5.88 3.50 10.29", "H 0.88 7.79 10.22", "H 8.06 5.79 9.80", "H 7.51 3.96 8.52", "H 0.67 6.23 8.47", "H 8.52 7.51 8.45", "H 6.22 5.22 8.44"], "others": ["N 2.99 7.75 11.42", "N 8.28 3.86 11.31", "Zr 2.36 2.22 9.38", "Zr 2.36 6.82 9.33", "Zr 9.13 0.09 9.27", "Zr 0.22 4.41 9.26", "Zr 4.50 4.56 9.25", "Zr 4.58 0.10 9.23", "Zr 6.68 7.05 9.18", "Zr 6.83 2.14 9.14", "N 2.34 9.13 8.73", "N 0.08 2.25 8.73", "N 4.48 6.98 8.71", "N 2.36 4.48 8.68", "N 4.57 2.26 8.65", "N 6.76 0.07 8.65", "Zr 6.88 4.59 6.69", "Zr 2.28 9.14 6.68", "Zr 9.15 6.85 6.68", "N 6.87 2.29 6.64", "N 6.84 6.89 6.64", "Zr 4.56 6.87 6.64", "Zr 0.02 2.28 6.64", "N 0.02 4.55 6.64", "N 0.01 0.01 6.63", "Zr 2.30 4.57 6.62", "N 4.57 4.58 6.62", "Zr 4.57 2.30 6.61", "N 2.29 6.86 6.60", "N 4.56 0.01 6.59", "Zr 6.87 0.00 6.58", "N 2.30 2.27 6.58"]}, "notes_on_the_results": {"doubts": ["In r²SCAN+rVV10 the work function of the slab's held back has moved by -0.25 eV (9%), so the slab is thin for this layer."]}, "run_times": ["r²SCAN+rVV10 relaxation of the starting surface in our DFT code, with other functionals' single points (64 atoms): 1,320 s on 16 vCPUs (AMD EPYC).", "r²SCAN+rVV10 relaxations of a gas in our DFT code, with other functionals' single points, 4 runs (1 to 4 atoms): 29 to 553 s each on 8 vCPUs (AMD EPYC, Intel Xeon).", "relaxations with the treatment undone, on the learned potential PET-MAD-S (1.6): 35 s on 32 vCPUs (AMD EPYC 9755).", "r²SCAN+rVV10 relaxations of the surfaces that products leave behind, in our DFT code, with other functionals' single points, 2 runs (63 to 84 atoms): 654 to 2,075 s each on 32 vCPUs (AMD EPYC 9755, Intel Xeon).", "basin hopping on the learned potentials PET-MAD-XS and PET-MAD-S (1.6), 2 runs (88 atoms): 1,683 to 2,388 s each on 16 vCPUs (AMD EPYC, Intel Xeon).", "random changes to structures, with no calculation: 8 s on 4 vCPUs (AMD EPYC).", "relaxations with a learned potential, and not DFT, 5 runs (88 atoms): 1 to 21 s each on one shared H100.", "r²SCAN+rVV10 relaxations of a coverage's candidates in our DFT code, with other functionals' single points, 2 runs (88 atoms): 1,474 to 1,785 s each on 32 vCPUs (AMD EPYC, AMD EPYC 9755)."]}